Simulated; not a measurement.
{"formula": "Na3In3TeS8", "space_group": "R-3m", "property": "relaxed structure and formation energy", "method": {"name": "r²SCAN", "program": "dft", "known_error": "On compounds other than oxides and halides in our tests, it missed measured formation enthalpies by 0.06 eV per atom and volumes by 1.6% on average. Its competing phases and elements may have used any of our builds. Put on one zero, their energies agreed within 0.13 meV per atom in nine of ten, but about one magnetic run in fifty ended in another state."}, "notes": ["A learned potential took the relaxation's first steps, and DFT finished it. No distortion of lower symmetry was looked for, except any that an order of spins or orbitals brings, so the crystal may be unstable against one.", "The values with spin–orbit coupling rest on a further run, with no atom moved. All the others leave it out.", "The hull is built from a list of measured and predicted phases of these elements, in the same method. Most of those were relaxed by a learned potential and then loosely by DFT, which in a few left the potential's cell as it was.", "A label such as S1 counts that element's sites, in the structure's order.", "Our list of phases has no other structure of this formula, so none was compared.", "The gap in r²SCAN is typically 20 to 30% too narrow, by our tests."], "structure": {"cell": {"a": 7.623, "c": 20.149}, "sites": [["Na", "9d", 0.5, 0, 0.5], ["In", "9e", 0.5, 0, 0], ["Te", "3a", 0, 0, 0], ["S", "6c", 0, 0, 0.2612], ["S", "18h", 0.165, 0.835, 0.5926]], "relaxed_in": "r²SCAN", "before_relaxation": {"source": "a calculated one from the Alexandria database", "space_group": "R-3m", "cell": {"a": 7.678, "c": 20.381}, "sites": [["Na", "9d", 0.5, 0, 0.5], ["In", "9e", 0.5, 0, 0], ["Te", "3a", 0, 0, 0], ["S", "6c", 0, 0, 0.2614], ["S", "18h", 0.1655, 0.8345, 0.593]]}}, "values": {"formation_energy_eV_per_atom": -0.866, "energy_above_hull_meV_per_atom": 20, "cohesive_energy_eV_per_atom": 3.29, "band_gap_eV": 1.49, "gap_is_direct": false, "least_direct_gap_eV": 1.94, "density_g_per_cm3": 3.92, "volume_Å3_per_atom": 22.53, "magnetic_order": "none", "formation_energy_with_spin_orbit_eV_per_atom": -0.862, "band_gap_with_spin_orbit_eV": 1.49, "least_direct_gap_with_spin_orbit_eV": 1.89, "dimensions_of_bonding": 3, "is_polar": false, "nearest_neighbours_Å": {"In–S": 2.64, "Te–S": 2.68, "Na–S": 2.89}, "neighbours": {"Na": "6 S (4 at 2.89 and 2 at 2.91 Å) [NaS₆ octahedron, angles 82 to 98°]", "In": "6 S (2 at 2.64 and 4 at 2.65 Å) [InS₆ octahedron]", "Te": "6 S at 2.68 Å [TeS₆ octahedron]", "S1": "3 In at 2.64 Å and 3 Na at 2.91 Å", "S2": "2 In at 2.65 Å, 1 Te at 2.68 Å and 2 Na at 2.89 Å"}, "shortest_distances_of_other_pairs_Å": {"Na–Na": 3.81, "In–In": 3.81}, "lowest_mixture_of_other_formulas": [{"formula": "NaInS2", "space_group": "R-3m", "share_of_atoms": 0.8, "formation_energy_eV_per_atom": -1.107, "structure_is_from": "the Materials Project"}, {"formula": "S", "share_of_atoms": 0.133}, {"formula": "Te", "share_of_atoms": 0.067}], "energy_above_that_mixture_meV_per_atom": 20}, "notes_on_the_results": {"notes": ["Through its 6 S, Na shares edges with 4 Na, 4 In and 2 Te, and corners with 6 In. Through its 6 S, In shares edges with 4 Na, 4 In and 2 Te, and corners with 6 Na. Through its 6 S, Te shares edges with 6 Na and 6 In.", "The formation energy is relative to bcc Na, tetragonal In, trigonal Te and orthorhombic S₈.", "No moments survive from a start with parallel spins.", "The band gap is indirect, from a point near k = (0.31, 0.39, 0.5) to Γ. The least direct gap lies at the zone-boundary point k = (0.5, 0, 0.5). Here k is in the reciprocal axes of the conventional cell."]}, "run_times": {"relaxation_and_ground_state": ["The learned potential PET-MAD, first guess at the structure, which DFT may not use (15 atoms): 10 s on 4 vCPUs (Intel Xeon).", "r²SCAN single point, 3 runs (15 atoms): from 11 s (25 k-points) to 16 s (3×3×3 k-mesh, spin-polarised) on 4 vCPUs (Intel Xeon), summing to 40 s.", "r²SCAN relaxation (15 atoms, 3×3×3 k-mesh, 4 steps): 12 s on 4 vCPUs (Intel Xeon).", "r²SCAN single point with band energies, 2 runs (15 atoms, 3×3×3 k-mesh): 16 s (bands at 27 k-points) and 24 s (bands at 40 k-points) on 4 vCPUs (Intel Xeon).", "r²SCAN+SOC single point with band energies (15 atoms, 25 k-points, bands at 9 k-points): 8 s on 16 vCPUs (Intel Xeon).", "Together these used 8.9 vCPU-minutes."]}}